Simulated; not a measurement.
{"material": "amorphous SiO₂/largely crystalline HfO₂ with an oxide layer of Nd, at 3.6×10¹⁴ cations/cm²", "family": "thinner and thicker dipole layers between amorphous silica and largely crystalline hafnia", "design": {"dopant": "Nd", "codopant": null, "share": 50, "cations": 4}, "added_cations_1e14_per_cm2": {"Nd": 3.63}, "method": "Learned potentials made this structure. NEP89 quenched the two films, and PET-MAD relaxed them, and then, with every mass set to 25 u, melted the middle of the stack at 5000 K, held it at 3200 K for 4.5 ps, cooled it to 1400 K in 9 ps and then to 100 K, and relaxed it. r²SCAN in our DFT code at 500 eV (PAW, Γ point, dipole correction) then relaxed it for up to 12 steps, towards 0.12 eV/Å. Atoms tagged 0 stayed where the potentials put them, and those tagged 2 moved as one body. The undoped stacks' and crystalline oxides' values were calculated beforehand in our DFT code, with the same PAW files. A threshold shift is the vacuum step of a blank, which is the same stack with a layer of HfO₂, less this stack's. The learned potential is poor for open 4f shells, so it melted La in place of Nd, and only the DFT relaxation tells the two apart. There Nd is trivalent, with its 4f electrons held in the core, so their levels are left out of the gap. The blank's layer has as many cations as this one. What HSE06 adds to the blank is taken from a blank with eight. No cell was tested for whether bonds still join the silica to the hafnia.", "check_against_measurements": "At this dose the method failed its check. With La, Al and Y, mean shifts from the blank were 0.165 V off, where predicting no shift gives 0.166, though the three came out in the measured order. From the stack with no layer, which wasn't the check's zero, they were 0.05 V off. The measured values were interpolated or scaled from other doses, and the other elements and quantities are unchecked at this one. No measured shift was compared for Nd.", "limits": "There is no silicon channel, gate metal or fixed charge, and the layer was put at the interface by hand. The potentials have no explicit long-range electrostatics. PET-MAD's energies favour large dipoles more than r²SCAN's do, so it probably exaggerates differences between layers. The slab's free faces can set its gap. The melt's height is fixed by an assumed volume for each oxide, which the added thickness mostly repeats.", "note": "This is one small glass. Its step scatters from glass to glass by 0.6 to 1.2 V, depending on the layer, so only the mean of many is a prediction. A state's shares are as our DFT code divides it among the atoms, and another division would give other shares.", "caution": "Some of these results are doubtful; see the notes after them.", "zero_of_the_shifts": "The blank only adds HfO₂ to HfO₂, which should shift nothing, yet its vacuum step lies 0.21 ± 0.05 V from that of the stack with no layer, for an unknown cause. So the zero of these shifts is unsure by about that much, and those from the blank were mostly more negative than the measured ones.", "threshold_shift_of_all_cells_V": {"mean": -0.3, "standard_error": 0.073, "cells": 127, "mean_from_the_stack_with_no_layer": -0.086}, "r2SCAN": {"vacuum_step_hafnia_less_silica_eV": -1.548, "slab_gap_eV": 4.249, "highest_filled_state_shares": {"O": 0.95, "Si": 0.03, "Hf": 0.01, "Nd": 0.01}, "lowest_empty_state_shares": {"O": 0.38, "Si": 0.0, "Hf": 0.61, "Nd": 0.0}, "threshold_shift_V": -0.407, "largest_force_left_eV_per_angstrom": 0.103, "dopants": {"Nd": {"effective_coordination_number": 5.43, "oxygen_bond_angstrom": 2.389, "share_of_its_oxygens_on_Si": 0.52, "share_of_its_oxygens_on_Hf": 0.61}}, "Si_O_Si_bridges": 43, "oxygens_on_one_Si": 10, "O_O_bonds": 0}, "structure_from_the_learned_potentials": {"cell_angstrom": [10.5, 10.5, 28.0], "elements": "O O O O O Si O Si O O O O Si O Si O Si O Si O O O O Si O Si Si Si O Si O O O Si O Si Si O Si Si O O Si O O Si O Si O O O O O O O Si Si O O O O Si O O O O O O Si O O Si O O O O Hf O Hf Hf Hf Hf O O O O O O O Hf O O O O O O Hf O Hf Hf O O O O O O Hf O O O O Hf O Hf O O O Hf O Hf O O O O Hf O O O O O Hf Hf Hf O O Hf Hf O O Hf O Hf Hf Hf O Nd O O O O Nd Nd Nd O", "tags": "1110100010101001100111111110100100011111110100100011001110100000010000101121112222212122212111212212111121221121212122222211221222121111121121121111111111", "positions_angstrom": [[3.976, 1.804, 10.257], [2.508, 7.655, 9.851], [6.251, 5.465, 11.458], [7.817, 4.798, 8.015], [10.233, 4.118, 12.214], [1.522, 1.25, 6.264], [5.402, 3.393, 7.758], [4.64, 0.647, 6.395], [4.21, 0.693, 12.66], [2.52, 8.545, 5.444], [4.241, 4.624, 9.815], [1.077, 5.396, 6.745], [4.501, 0.47, 9.504], [9.558, 6.74, 7.976], [8.636, 4.002, 6.859], [9.874, 0.756, 9.474], [2.949, 6.505, 13.249], [3.071, 0.876, 6.15], [10.462, 2.067, 8.618], [7.125, 0.117, 12.689], [1.735, 7.26, 12.385], [7.713, 6.859, 9.795], [2.358, 2.466, 12.435], [0.044, 4.405, 10.67], [10.148, 0.214, 12.04], [1.262, 7.356, 10.816], [3.862, 2.029, 11.875], [1.106, 8.886, 6.161], [8.461, 6.534, 12.396], [4.436, 5.568, 5.763], [0.708, 10.421, 5.701], [0.528, 3.075, 9.824], [4.964, 9.688, 5.762], [10.241, 6.297, 6.557], [1.336, 2.779, 5.658], [6.839, 9.704, 11.359], [4.8, 4.779, 11.337], [8.248, 9.615, 10.541], [1.665, 1.98, 13.833], [9.798, 10.024, 10.576], [3.762, 5.71, 12.119], [9.133, 4.752, 10.004], [2.011, 4.146, 6.291], [0.217, 8.634, 10.566], [1.316, 8.785, 7.788], [4.153, 4.334, 8.243], [0.276, 2.641, 14.236], [5.995, 3.208, 6.234], [0.04, 7.7, 5.779], [4.352, 5.691, 7.384], [0.838, 5.827, 10.464], [6.446, 8.155, 11.709], [7.597, 3.036, 6.128], [9.241, 5.176, 5.889], [3.118, 10.114, 9.44], [10.48, 10.098, 13.584], [7.26, 6.76, 11.371], [9.753, 3.099, 7.6], [3.838, 7.524, 14.107], [5.626, 4.54, 5.369], [3.855, 8.33, 7.683], [4.02, 8.399, 6.053], [4.667, 7.1, 5.317], [5.421, 1.825, 5.63], [1.115, 1.322, 7.809], [5.71, 10.3, 10.349], [2.792, 3.655, 7.644], [5.012, 0.698, 7.98], [2.661, 8.774, 8.705], [3.067, 4.83, 5.249], [4.861, 3.323, 12.073], [8.626, 5.834, 8.945], [5.16, 4.304, 15.043], [5.714, 0.025, 19.015], [2.209, 2.081, 22.75], [8.377, 7.137, 15.322], [3.832, 9.694, 18.553], [7.121, 7.931, 17.75], [7.458, 8.478, 22.323], [2.207, 5.892, 21.228], [0.458, 8.479, 22.325], [0.458, 3.228, 22.325], [7.458, 7.005, 20.935], [9.128, 0.536, 19.039], [0.457, 9.73, 20.74], [7.799, 0.095, 16.797], [0.459, 1.757, 20.935], [5.709, 7.333, 22.749], [0.459, 4.48, 20.742], [9.02, 1.728, 17.119], [9.206, 9.772, 22.696], [0.065, 5.925, 16.778], [2.12, 5.77, 19.125], [2.3, 0.779, 19.04], [9.207, 2.081, 22.749], [0.45, 0.891, 17.1], [3.959, 8.478, 22.326], [7.457, 1.756, 20.935], [7.241, 10.494, 14.784], [5.707, 5.892, 21.227], [2.065, 8.686, 18.654], [7.403, 5.283, 16.94], [7.057, 2.599, 17.831], [6.056, 8.984, 14.95], [2.208, 7.332, 22.751], [9.59, 8.618, 18.097], [5.707, 0.643, 21.224], [9.208, 7.331, 22.75], [5.652, 1.154, 15.085], [3.821, 5.772, 16.756], [3.956, 4.478, 20.744], [0.512, 9.866, 18.616], [7.457, 9.729, 20.739], [3.987, 6.295, 18.595], [3.956, 9.728, 20.742], [2.71, 2.227, 15.06], [2.205, 9.773, 22.699], [2.207, 0.643, 21.226], [0.458, 7.006, 20.936], [9.208, 0.643, 21.224], [5.708, 2.082, 22.75], [5.707, 4.524, 22.701], [1.452, 0.322, 13.865], [9.135, 5.751, 19.056], [7.458, 3.228, 22.325], [3.958, 1.756, 20.936], [1.728, 3.672, 17.162], [3.958, 7.004, 20.939], [7.456, 4.479, 20.742], [2.205, 4.523, 22.702], [7.502, 9.656, 18.562], [9.208, 5.892, 21.226], [8.835, 6.931, 17.22], [4.2, 2.81, 17.051], [3.431, 0.02, 16.752], [6.003, 2.805, 16.074], [7.544, 4.359, 18.648], [9.207, 4.521, 22.698], [4.577, 8.011, 17.897], [3.218, 4.272, 15.654], [5.708, 9.774, 22.698], [2.435, 1.724, 17.204], [0.49, 4.805, 18.332], [3.958, 3.227, 22.326], [2.238, 5.41, 14.255], [5.929, 6.831, 15.672], [5.757, 5.526, 19.115], [0.055, 8.563, 13.859], [9.288, 0.32, 14.41], [9.488, 3.362, 18.191], [8.922, 2.436, 13.091], [10.072, 6.361, 13.95], [3.887, 9.923, 14.45], [8.018, 2.406, 15.349]]}, "structure_after_r2SCAN": {"cell_angstrom": [10.5, 10.5, 28.0], "elements": "O O O O O Si O Si O O O O Si O Si O Si O Si O O O O Si O Si Si Si O Si O O O Si O Si Si O Si Si O O Si O O Si O Si O O O O O O O Si Si O O O O Si O O O O O O Si O O Si O O O O Hf O Hf Hf Hf Hf O O O O O O O Hf O O O O O O Hf O Hf Hf O O O O O O Hf O O O O Hf O Hf O O O Hf O Hf O O O O Hf O O O O O Hf Hf Hf O O Hf Hf O O Hf O Hf Hf Hf O Nd O O O O Nd Nd Nd O", "tags": "1110100010101001100111111110100100011111110100100011001110100000010000101121112222212122212111212212111121221121212122222211221222121111121121121111111111", "positions_angstrom": [[3.96, 1.867, 10.169], [2.505, 7.646, 9.835], [6.206, 5.526, 11.486], [7.817, 4.798, 8.015], [10.204, 4.172, 12.21], [1.522, 1.25, 6.264], [5.402, 3.393, 7.758], [4.64, 0.647, 6.395], [4.137, 0.758, 12.544], [2.52, 8.545, 5.444], [4.23, 4.679, 9.799], [1.077, 5.396, 6.745], [4.466, 0.493, 9.482], [9.558, 6.74, 7.976], [8.636, 4.002, 6.859], [9.835, 0.776, 9.449], [2.846, 6.618, 13.163], [3.071, 0.876, 6.15], [10.462, 2.067, 8.618], [7.151, 0.242, 12.526], [1.612, 7.326, 12.315], [7.656, 6.85, 9.739], [2.226, 2.476, 12.272], [0.029, 4.416, 10.666], [10.105, 0.175, 11.99], [1.208, 7.366, 10.734], [3.767, 2.092, 11.779], [1.106, 8.886, 6.161], [8.504, 6.598, 12.261], [4.436, 5.568, 5.763], [0.708, 10.421, 5.701], [0.51, 3.076, 9.829], [4.964, 9.688, 5.762], [10.241, 6.297, 6.557], [1.336, 2.779, 5.658], [6.831, 9.738, 11.268], [4.743, 4.867, 11.326], [8.221, 9.608, 10.434], [1.586, 2.017, 13.702], [9.766, 10.016, 10.51], [3.702, 5.84, 12.054], [9.114, 4.752, 10.006], [2.011, 4.146, 6.291], [0.172, 8.632, 10.453], [1.316, 8.785, 7.788], [4.153, 4.334, 8.243], [0.197, 2.62, 14.168], [5.995, 3.208, 6.234], [0.04, 7.7, 5.779], [4.352, 5.691, 7.384], [0.824, 5.827, 10.399], [6.446, 8.205, 11.679], [7.597, 3.036, 6.128], [9.241, 5.176, 5.889], [3.092, 10.123, 9.441], [10.441, 10.114, 13.557], [7.241, 6.801, 11.321], [9.753, 3.099, 7.6], [3.711, 7.647, 14.031], [5.626, 4.54, 5.369], [3.855, 8.33, 7.683], [4.02, 8.399, 6.053], [4.667, 7.1, 5.317], [5.421, 1.825, 5.63], [1.115, 1.322, 7.809], [5.679, 10.318, 10.301], [2.792, 3.655, 7.644], [5.012, 0.698, 7.98], [2.661, 8.774, 8.705], [3.067, 4.83, 5.249], [4.714, 3.407, 12.049], [8.626, 5.834, 8.945], [5.088, 4.44, 14.827], [5.6, 0.172, 18.768], [2.095, 2.242, 22.497], [8.226, 7.24, 15.094], [3.729, 9.812, 18.316], [6.99, 8.104, 17.478], [7.345, 8.64, 22.07], [2.093, 6.053, 20.975], [0.344, 8.641, 22.073], [0.345, 3.389, 22.072], [7.345, 7.166, 20.682], [9.029, 0.701, 18.792], [0.344, 9.891, 20.488], [7.694, 0.26, 16.58], [0.345, 1.918, 20.682], [5.596, 7.495, 22.496], [0.345, 4.641, 20.49], [8.966, 1.865, 16.836], [9.092, 9.934, 22.443], [-0.078, 6.054, 16.483], [1.992, 5.925, 18.871], [2.203, 0.923, 18.821], [9.093, 2.242, 22.496], [0.379, 1.018, 16.874], [3.845, 8.639, 22.073], [7.343, 1.917, 20.682], [7.132, 10.555, 14.599], [5.594, 6.053, 20.974], [1.947, 8.837, 18.409], [7.263, 5.433, 16.72], [6.989, 2.735, 17.574], [5.931, 9.081, 14.729], [2.094, 7.493, 22.498], [9.46, 8.76, 17.874], [5.593, 0.804, 20.972], [9.094, 7.493, 22.498], [5.564, 1.235, 14.907], [3.766, 5.886, 16.538], [3.842, 4.639, 20.491], [0.392, 10.003, 18.368], [7.344, 9.89, 20.486], [3.875, 6.406, 18.37], [3.842, 9.889, 20.489], [2.661, 2.338, 14.874], [2.092, 9.934, 22.446], [2.094, 0.804, 20.973], [0.345, 7.168, 20.683], [9.094, 0.805, 20.971], [5.594, 2.244, 22.497], [5.594, 4.685, 22.448], [1.418, 0.353, 13.79], [9.027, 5.901, 18.798], [7.344, 3.389, 22.073], [3.844, 1.917, 20.683], [1.651, 3.812, 16.95], [3.844, 7.166, 20.686], [7.342, 4.64, 20.489], [2.091, 4.684, 22.449], [7.394, 9.816, 18.322], [9.094, 6.054, 20.973], [8.691, 7.086, 16.98], [4.131, 2.939, 16.839], [3.336, 0.162, 16.538], [5.924, 2.921, 15.84], [7.454, 4.492, 18.402], [9.094, 4.683, 22.446], [4.465, 8.124, 17.672], [3.162, 4.372, 15.457], [5.595, 9.935, 22.446], [2.349, 1.865, 17.012], [0.379, 4.964, 18.052], [3.844, 3.389, 22.074], [2.109, 5.516, 14.132], [5.791, 6.968, 15.528], [5.659, 5.668, 18.876], [0.054, 8.601, 13.913], [9.226, 0.356, 14.338], [9.398, 3.516, 17.899], [8.903, 2.388, 12.936], [10.032, 6.425, 13.871], [3.806, 10.02, 14.334], [7.935, 2.545, 15.075]]}, "notes_on_the_results": {"known_limit": "Where our DFT code holds a lanthanide's 4f shell in the core, it uses pslibrary's PAW files with an added f projector. That projector was set by agreement with VASP, so a repeat in VASP isn't wholly independent. "}, "run_times": ["melt and quench of 2 cells with the learned potential PET-MAD, 64 runs (154 atoms): 2,499 to 5,071 s each on 4 vCPUs (AMD EPYC, Intel Xeon).", "r²SCAN relaxation in our DFT code, 127 runs (154 atoms): 107 to 627 s each on 16 vCPUs (AMD EPYC, Intel Xeon).", "HSE06 single point in our DFT code, 4 runs (154 atoms): 523 to 857 s each on 16 vCPUs (AMD EPYC, Intel Xeon)."]}